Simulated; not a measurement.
{"conductor": "Ni (fcc)", "space_group": "Fm-3m (225)", "shape": "a free-standing wire along [110]", "atoms_in_the_bare_cut's_repeat": "Ni18", "nominal_diameter_nm_at_PBEsol's_lattice": 0.99, "series": ["The wires of Ni (fcc) along [110]"], "about": "The ballistic conductance counts the channels that are open along the current, with the atoms at rest. It's the most that this perfect periodic structure could pass, with ideal contacts, and isn't a resistivity: a real line conducts far less once it's longer than a mean free path, and roughness can scatter its surface's states most.", "method": "Plane-wave PAW DFT in VASP, in PBEsol, r²SCAN and RPBE, at 450 eV, with the datasets Ni, about 11 Å of vacuum and no dipole correction. The structure is PBEsol's, and in r²SCAN and RPBE it's scaled evenly to that method's own bulk volume, without being relaxed again. The self-consistent run, which gives the work function, has a Gaussian smearing of 0.06 eV, and k-points that span 60 Å or more. In its fixed potential we took the bands and their slopes at 78 k-points in PBEsol, on a mesh that is 3 times as fine near the Fermi level. Our own script then continued each level linearly across its cell of that mesh, found the chemical potential at 300 K, and averaged the number of open channels over the electrons' energies. The bulk's values are calculated likewise, along the same direction. The nominal diameter and cross-section are those of a cylinder that holds the conductor's atoms at the bulk's mean volume for an atom. The excess energy is at 0 K, over as much of the bulk crystal as its atoms make. 1 fΩ m² is 10⁻¹⁵ Ω m², and one quantum is 77.5 µS.", "structure_found_by": "Of the round cuts of about this diameter through the crystal, we took the one that breaks the fewest bonds for its girth, by a count of bonds and not by DFT. It keeps PBEsol's bulk lattice along its axis, in the shortest repeat. PBEsol relaxed all its atoms, both as cut and from a shaken start with no symmetry. The shaken one ended no lower, to within 7 meV, so PBEsol then relaxed the other. Longer repeats and other packings weren't searched, so it needn't be the lowest form, and a real wire might reconstruct or break up. PBEsol's relaxation has 0.1 eV of smearing, and k-points that span 80 Å or more. With those it also tried a start with parallel moments and one with mixed signs. As in the bulk, it was relaxed with moments, and the lowest state was kept. The other methods start from its moments. Each method's final run also started from larger moments, whose state is taken, with no further relaxation, if it's over 3 meV lower. PBEsol was also searched again with its final run's settings, from parallel and mixed moments, and the lowest settled state is taken if it's over 3 meV lower, in that method alone and with no further relaxation. Another magnetic order may be lower still.", "tests": "Our sums gave free electrons' exact conductance within 1% in one, two and three dimensions, but they can miscount at a node or a small gap, usually upwards, unless the mesh there is very fine. Several metals' bulk conductances are within about 1% of those that a second code, our DFT code, gave by another method, and CoSi's and CuAl2's within 3%. A finer mesh moved most tested bulks' by at most about 1%. In six wires, of Cu, Ru, Mo, NiAl, CoSi and NbAs, a cutoff of 600 eV, 5 Å more vacuum or denser k-points in the self-consistent run moved r²SCAN's conductance by at most 1.3%, its excess energy by 0.2% and its work function by 0.09 eV (2%). Two other settings matter more. ", "lab_check": "The conductance hasn't been checked against measurements. The work functions missed our check, on 24 clean faces of ten elements, in films of 1.5 nm or more, against Derry, Kern and Worth's recommended values (as arXiv:1902.07811 quotes them). On average r²SCAN's were 0.28 eV (5.9%) off, PBEsol's 0.20 eV (4.2%) and RPBE's 0.41 eV (8.7%), mostly too low, where our mark was 5%. Their changes between faces were 38 to 43% off, against a mark of 35%, though about 89% had the right sign.", "results": {"PBEsol": {"ballistic_conductance_along": {"[110]": {"in_quanta_of_2e2_over_h": 15.5, "per_area_of_the_cross_section_per_fOhm_m2": 1.57, "the_bulk's_per_fOhm_m2": 1.9, "over_the_bulk's": 0.826, "quanta_with_the_chemical_potential_shifted_by_eV": {"-0.2": 15.1, "-0.1": 15.2, "+0.1": 15.1, "+0.2": 15.0}, "percent_in_the_up_spin": 39, "conductivity_over_the_bulk's_if_all_states_had_one_lifetime": 0.776}}, "density_of_states_at_the_chemical_potential_per_eV_and_atom_of_the_conductor": 2.12, "the_bulk's_density_of_states": 1.67, "work_function_eV": 4.86, "excess_energy_eV_per_atom": 0.699, "excess_energy_per_nominal_surface_J_m2": 2.66, "moments_in_the_atoms'_spheres_muB": {"least": 0.65, "most": 0.73, "sum": 12.38}}, "r²SCAN": {"lengths_scaled_by": 1.0049, "ballistic_conductance_along": {"[110]": {"in_quanta_of_2e2_over_h": 14.5, "per_area_of_the_cross_section_per_fOhm_m2": 1.46, "the_bulk's_per_fOhm_m2": 1.7, "over_the_bulk's": 0.862, "quanta_with_the_chemical_potential_shifted_by_eV": {"-0.2": 13.0, "-0.1": 14.7, "+0.1": 15.0, "+0.2": 15.2}, "percent_in_the_up_spin": 41, "conductivity_over_the_bulk's_if_all_states_had_one_lifetime": 0.937}}, "density_of_states_at_the_chemical_potential_per_eV_and_atom_of_the_conductor": 0.896, "the_bulk's_density_of_states": 1.2, "work_function_eV": 4.55, "excess_energy_eV_per_atom": 0.654, "excess_energy_per_nominal_surface_J_m2": 2.46, "moments_in_the_atoms'_spheres_muB": {"least": 0.75, "most": 0.86, "sum": 14.54}}, "RPBE": {"lengths_scaled_by": 1.026, "ballistic_conductance_along": {"[110]": {"in_quanta_of_2e2_over_h": 14.7, "per_area_of_the_cross_section_per_fOhm_m2": 1.42, "the_bulk's_per_fOhm_m2": 1.74, "over_the_bulk's": 0.814, "quanta_with_the_chemical_potential_shifted_by_eV": {"-0.2": 15.1, "-0.1": 15.0, "+0.1": 14.9, "+0.2": 14.9}, "percent_in_the_up_spin": 41, "conductivity_over_the_bulk's_if_all_states_had_one_lifetime": 0.833}}, "density_of_states_at_the_chemical_potential_per_eV_and_atom_of_the_conductor": 1.89, "the_bulk's_density_of_states": 1.73, "work_function_eV": 4.52, "excess_energy_eV_per_atom": 0.541, "excess_energy_per_nominal_surface_J_m2": 1.95, "moments_in_the_atoms'_spheres_muB": {"least": 0.7, "most": 0.77, "sum": 13.08}}}, "agreement_on_the_conductance_per_area": {"[110]": {"range_across_methods_as_percent_of_their_mean": 10, "it_is": "below the bulk's in every method"}}, "inside_the_wire": {"about": "In PBEsol. The shares of the conductance along [110] weigh each state by its projections on the atoms' spheres, which favour d orbitals.", "a_bond_joins_atoms_of_the_ideal_cut_within_A": 2.94, "percent_of_the_bulk's_bonds_lost": 22, "mean_change_in_a_bond's_length_percent": -1.2, "widest_distance_across_between_nuclei_A": 9.1, "percent_of_atoms_that_lost_a_bond": 67, "percent_of_the_conductance_on_those": 70}, "structure_in_PBEsol": {"repeat_A": [[2.4478, 0.0, 0.0]], "currents'_directions": {"[110]": [1.0, 0.0, 0.0]}, "atoms_A": [["Ni", 0.0, 4.05, 8.835], ["Ni", 1.224, 6.15, 8.832], ["Ni", 1.224, 4.737, 10.815], ["Ni", 0.0, 5.463, 6.852], ["Ni", 1.224, 3.356, 6.867], ["Ni", 0.0, 6.844, 10.8], ["Ni", 1.224, 1.948, 8.859], ["Ni", 0.0, 2.622, 10.812], ["Ni", 1.224, 7.578, 6.855], ["Ni", 0.0, 8.252, 8.808], ["Ni", 1.224, 4.754, 4.865], ["Ni", 0.0, 5.446, 12.802], ["Ni", 0.0, 1.323, 6.903], ["Ni", 1.224, 3.39, 12.723], ["Ni", 0.0, 6.809, 4.944], ["Ni", 1.224, 8.877, 10.764], ["Ni", 0.0, 2.711, 4.941], ["Ni", 1.224, 7.49, 12.726]], "their_moments_muB": [0.67, 0.67, 0.7, 0.7, 0.67, 0.67, 0.68, 0.66, 0.66, 0.68, 0.69, 0.69, 0.71, 0.72, 0.72, 0.71, 0.73, 0.73]}, "run_times": ["PBEsol relaxation of a bulk crystal, in VASP, 2 runs (1 atoms): 11 to 24 s each on 16 vCPUs (AMD EPYC, Intel Xeon).", "PBEsol bands of a bulk crystal, in VASP (1 atoms): 44 s on 16 vCPUs (AMD EPYC).", "r²SCAN relaxation of a bulk crystal, in VASP, 2 runs (1 atoms): 54 to 55 s each on 16 vCPUs (AMD EPYC, Intel Xeon).", "r²SCAN bands of a bulk crystal, in VASP (1 atoms): 229 s on 16 vCPUs (AMD EPYC).", "RPBE relaxation of a bulk crystal, in VASP, 2 runs (1 atoms): 16 to 18 s each on 16 vCPUs (AMD EPYC, Intel Xeon).", "RPBE bands of a bulk crystal, in VASP (1 atoms): 101 s on 16 vCPUs (AMD EPYC).", "PBEsol relaxation of a wire, in VASP, 3 runs (18 atoms): 502 to 777 s each on 32 vCPUs (AMD EPYC).", "PBEsol single point of a wire, in VASP, 5 runs (18 atoms): 254 to 547 s each on 32 vCPUs (AMD EPYC).", "PBEsol bands of a wire, in VASP (18 atoms): 1,249 s on 32 vCPUs (Intel Xeon).", "PBEsol single point of a bulk crystal, in VASP (1 atoms): 130 s on 16 vCPUs (AMD EPYC).", "r²SCAN bands of a wire, in VASP (18 atoms): 2,931 s on 32 vCPUs (Intel Xeon).", "r²SCAN single point of a wire, in VASP (18 atoms): 725 s on 32 vCPUs (AMD EPYC).", "r²SCAN single point of a bulk crystal, in VASP (1 atoms): 308 s on 16 vCPUs (AMD EPYC).", "RPBE bands of a wire, in VASP (18 atoms): 1,277 s on 32 vCPUs (AMD EPYC).", "RPBE single point of a wire, in VASP (18 atoms): 454 s on 32 vCPUs (AMD EPYC).", "RPBE single point of a bulk crystal, in VASP (1 atoms): 127 s on 16 vCPUs (Intel Xeon)."]}